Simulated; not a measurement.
{"formula": "Hf4TiRh5", "space_group": "P4/mmm", "property": "relaxed structure and formation energy", "method": {"name": "r²SCAN", "program": "dft", "known_error": "On alloys and other crystals with few anions or none in our tests, it missed measured formation enthalpies by 0.05 eV per atom and volumes by 1.5% on average. Its competing phases and elements may have used any of our builds. Put on one zero, their energies agreed within 0.13 meV per atom in nine of ten, but about one magnetic run in fifty ended in another state."}, "notes": ["A learned potential took the relaxation's first steps, and DFT finished it. No distortion of lower symmetry was looked for, except any that an order of spins or orbitals brings, so the crystal may be unstable against one.", "The values with spin–orbit coupling rest on a further run, with no atom moved. All the others leave it out.", "The hull is built from a list of measured and predicted phases of these elements, in the same method. Most of those were relaxed by a learned potential and then loosely by DFT, which in a few left the potential's cell as it was.", "In our tests the cohesive energies of 22 transition metals missed by 0.4 eV per atom on average, and a compound carries its elements' errors in proportion.", "The states at the Fermi level are averaged over about 0.1 eV.", "A label such as Hf1 counts that element's sites, in the structure's order.", "The formation energy is relative to hcp Hf, ω-Ti (lower in r²SCAN than its usual form) and fcc Rh.", "Our list of phases has no other structure of this formula, so none was compared."], "caution": "Some of these results are doubtful; see the notes after them.", "values": {"formation_energy_eV_per_atom": -0.849, "energy_above_hull_meV_per_atom": 80, "cohesive_energy_eV_per_atom": 6.58, "band_gap_eV": 0.0, "states_at_fermi_level_per_eV_per_atom": 0.88, "unenhanced_sommerfeld_coefficient_mJ_per_K2_per_mol_of_atoms": 2.08, "density_g_per_cm3": 12.67, "volume_Å3_per_atom": 16.72, "magnetic_order": "none", "formation_energy_with_spin_orbit_eV_per_atom": -0.854, "band_gap_with_spin_orbit_eV": 0.0, "states_at_fermi_level_with_spin_orbit_per_eV_per_atom": 0.88, "dimensions_of_bonding": 3, "is_polar": false, "nearest_neighbours_Å": {"Ti–Rh": 2.7, "Hf–Rh": 2.8}, "neighbours": {"Hf1": "8 Rh (4 at 2.80 and 4 at 2.81 Å), 1 Ti at 3.15 Å and 5 Hf (4 at 3.20 and 1 at 3.35 Å)", "Hf2": "8 Rh (4 at 2.82 and 4 at 2.83 Å) and 6 Hf (4 at 3.20, 1 at 3.35 and 1 at 3.38 Å)", "Ti": "8 Rh at 2.70 Å, 2 Hf at 3.15 Å and 4 Ti at 3.20 Å", "Rh1": "8 Hf at 2.82 Å and 4 Rh at 3.20 Å", "Rh2": "4 Ti at 2.70 Å, 4 Hf at 2.81 Å and 5 Rh (1 at 2.97 and 4 at 3.20 Å)", "Rh3": "8 Hf (4 at 2.80 and 4 at 2.83 Å) and 4 Rh at 3.20 Å"}, "lowest_mixture_of_other_formulas": [{"formula": "Hf2TiRh3", "space_group": "Immm", "share_of_atoms": 0.6, "formation_energy_eV_per_atom": -0.917, "structure_is_by_analogy": true}, {"formula": "HfRh", "space_group": "Cmcm", "share_of_atoms": 0.4, "formation_energy_eV_per_atom": -0.946, "structure_is_by_analogy": true}], "energy_above_that_mixture_meV_per_atom": 80}, "structure": {"cell": {"a": 3.195, "c": 16.38}, "sites": [["Hf", "2g", 0, 0, 0.1921], ["Hf", "2g", 0, 0, 0.3968], ["Ti", "1a", 0, 0, 0], ["Rh", "1d", 0.5, 0.5, 0.5], ["Rh", "2h", 0.5, 0.5, 0.0906], ["Rh", "2h", 0.5, 0.5, 0.2925]], "relaxed_in": "r²SCAN", "before_relaxation": {"source": "a calculated one from the Alexandria database", "space_group": "P4/mmm", "cell": {"a": 3.247, "c": 16.111}, "sites": [["Hf", "2g", 0, 0, 0.1934], ["Hf", "2g", 0, 0, 0.3977], ["Ti", "1a", 0, 0, 0], ["Rh", "1d", 0.5, 0.5, 0.5], ["Rh", "2h", 0.5, 0.5, 0.0922], ["Rh", "2h", 0.5, 0.5, 0.2949]]}}, "notes_on_the_results": {"notes": ["In a separate calculation of its elastic constants at 0 K, a strain lowered the structure's energy, so it came out mechanically unstable. These values are for it undistorted.", "No lower state came from starting with parallel or opposed spins."]}, "run_times": {"relaxation_and_ground_state": ["The learned potential PET-MAD, first guess at the structure, which DFT may not use (10 atoms): 13 s on 4 vCPUs (AMD EPYC).", "r²SCAN single point, 6 runs (10 atoms): from 17 s (256 k-points, light settings) to 43 s (256 k-points, spin-polarised, light settings) on 4 vCPUs (Intel Xeon), summing to 3.3 min.", "r²SCAN single point, 4 runs (20 atoms, 128 k-points, spin-polarised, light settings): 20 to 31 s each on 16 vCPUs (Intel Xeon), summing to 93 s.", "r²SCAN relaxation, 2 runs (10 atoms): 17 s (288 k-points, 6 steps) and 18 s (484 k-points, 4 steps) on 16 vCPUs (Intel Xeon).", "r²SCAN single point with band energies (10 atoms, 288 k-points, bands at 162 k-points): 15 s on 16 vCPUs (Intel Xeon).", "r²SCAN single point with density of states (10 atoms, 162 k-points, 1,296-point k-mesh for the density of states): 54 s on 4 vCPUs (Intel Xeon).", "r²SCAN+SOC single point with density of states (10 atoms, 162 k-points, 1,296-point k-mesh for the density of states): 48 s on 16 vCPUs (Intel Xeon).", "Together these used 69 vCPU-minutes."]}}